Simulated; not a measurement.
{"formula": "KCaSbS4", "space_group": "P2_1/m", "property": "electric field gradients and quadrupole couplings", "method": {"name": "r²SCAN+rVV10", "program": "dft", "known_error": "In our tests on 74 crystals, 83 quadrupole couplings of various elements lay typically 10% from the measured ones, and within 25% four times in five, though small ones can be far off."}, "notes": ["The gradients are for atoms at rest. Vzz is the tensor's principal value of largest size. A coupling is the size of eQVzz/h, for the isotope's tabulated quadrupole moment Q (Stone, IAEA, INDC(NDS)-0833, 2021). A site's number counts its element's sites in the structure's order.", "Spin–orbit coupling is left out, which can move the gradients at and beside Sb. In our tests it moved some heavy elements' by next to nothing, and Bi's in Bi₂Se₃ by over half.", "The remaining notes are on the crystal's structure and ground state.", "The gap in r²SCAN+rVV10 is typically 20 to 30% too narrow, by our tests."], "caution": "Some of these results are doubtful; see the notes after them.", "values": {"sites": {"K": {"Vzz_1e21_V_per_m2": 0.72, "asymmetry": 0.88, "isotope": "39K", "quadrupole_coupling_size_MHz": 1.05, "highest_NQR_line_MHz": 0.587}, "Ca": {"Vzz_1e21_V_per_m2": 1.88, "asymmetry": 0.84, "isotope": "43Ca", "quadrupole_coupling_size_MHz": 1.86, "highest_NQR_line_MHz": 0.367}, "Sb": {"Vzz_1e21_V_per_m2": -2.58, "asymmetry": 0.69, "Vzz_axis": "at 28° to its shortest bond (to S)", "isotope": "121Sb", "quadrupole_coupling_size_MHz": 33.9, "highest_NQR_line_MHz": 9.44}, "S1": {"Vzz_1e21_V_per_m2": 18.1, "asymmetry": 0.02, "isotope": "33S", "quadrupole_coupling_size_MHz": 30.4, "highest_NQR_line_MHz": 15.2}, "S2": {"Vzz_1e21_V_per_m2": 19.2, "asymmetry": 0.06, "isotope": "33S", "quadrupole_coupling_size_MHz": 32.2, "highest_NQR_line_MHz": 16.1}, "S3": {"Vzz_1e21_V_per_m2": 18.2, "asymmetry": 0.04, "isotope": "33S", "quadrupole_coupling_size_MHz": 30.5, "highest_NQR_line_MHz": 15.2}}}, "structure": {"cell": {"a": 6.809, "b": 6.88, "c": 8.524, "beta": 107.07}, "sites": [["K", "2e", 0.2513, 0.25, 0.442], ["Ca", "2e", 0.273, 0.25, 0.9439], ["Sb", "2e", 0.7298, 0.25, 0.8215], ["S", "2e", 0.9421, 0.25, 0.09], ["S", "2e", 0.9312, 0.25, 0.6452], ["S", "4f", 0.5019, 0.4901, 0.2217]], "relaxed_in": "r²SCAN+rVV10", "starting_structure": "a guess, made by putting other elements into a known structure and scaling its cell"}, "ground_state": {"method": "r²SCAN+rVV10", "program": "dft", "energy_above_hull_meV_per_atom": 55, "magnetic_order": "none"}, "notes_on_the_results": {"notes": ["By Löwdin's projections, Sb's p orbital along the axis of Vzz holds 0.84 electrons, and the two across it 0.84 each on average. These counts move charge from anions to cations, so they compare only between sites with like neighbours, and to about 0.03 electron. In our tests an imbalance of under 0.2 electron followed the gradient poorly.", "Where the asymmetry is near 1, Vzz's sign and axis say little."]}, "run_times": {"this_property": ["r²SCAN+rVV10 single point with electric field gradients (14 atoms, 96 k-points): 17 s on 16 vCPUs (Intel Xeon).", "r²SCAN+rVV10 single point (14 atoms, 96 k-points): 29 s on 16 vCPUs (Intel Xeon).", "Together these used 12 vCPU-minutes."]}}